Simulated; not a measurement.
{"formula": "SrAg2In6", "space_group": "P4/mmm", "property": "Bader charges", "method": {"name": "r²SCAN, with Bader's analysis of the density", "program": "our DFT code", "known_error": "In our tests on over 100 crystals, our DFT code's and VASP's mean charges of an element differed by 0.01 e in the median, and by about 0.3 e at most, in perchlorates, where our DFT code's match a calculation with all the electrons."}, "notes": ["Sites are numbered by element in the order of the structure's list, and are given only where an element's atoms differ by 0.05 e or more.", "A Bader charge is not an oxidation state: in a salt it's usually smaller, and in an alloy it also counts how the atoms share the space.", "Our own script averages the atoms' charges, and gives any maximum of the density on a bond between two like atoms of a non-metal or metalloid to those atoms.", "Electrons between the atoms, as in an electride, count as an atom's unless the density has a maximum there."], "structure": {"cell": {"a": 4.53, "c": 11.256}, "sites": [["Sr", "1a", 0, 0, 0], ["Ag", "2h", 0.5, 0.5, 0.1197], ["In", "1b", 0, 0, 0.5], ["In", "1d", 0.5, 0.5, 0.5], ["In", "4i", 0, 0.5, 0.2778]], "relaxed_in": "r²SCAN", "starting_structure": "a calculated one from the Alexandria database"}, "values": {"mean_charges_e": {"Sr": 1.43, "Ag": -0.69, "In": -0.01}, "charges_of_unlike_sites_e": {"In1": -0.05, "In2": -0.01, "In3": 0.0}, "mean_basin_volumes_Å3": {"Sr": 21.3, "Ag": 27.1, "In": 25.9}}, "ground_state": {"method": "r²SCAN", "program": "our DFT code", "energy_above_hull_meV_per_atom": 96, "magnetic_order": "none"}, "run_times": {"this_property": ["Our DFT code, r²SCAN single point with Bader charges (9 atoms, 384 k-points): 24 s on 4 vCPUs (AMD EPYC)."]}}